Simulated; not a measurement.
{"formula": "RbLi2Br3", "space_group": "Immm", "property": "spin–orbit splittings at the band edges", "method": {"name": "r²SCAN with spin–orbit coupling", "program": "dft", "known_error": "In our tests on 11 semiconductors with no atom heavier than tellurium, r²SCAN's split-off energies were typically 5% under the measured ones (in Carrier and Wei, arXiv:cond-mat/0403409), while its gaps are usually too narrow, and its spin splittings have had only one test against measurement (Sakano et al., arXiv:1205.3005)."}, "notes": ["The bands, and so the gap, were made self-consistent with spin–orbit coupling, with no atom moved.", "The crystal has an inversion, which with time reversal keeps every level twofold, so no band's spins are split.", "The remaining notes are on the crystal's structure and ground state.", "The gap of a halide in r²SCAN+rVV10 is typically 25 to 35% too narrow, by our tests."], "structure": {"cell": {"a": 4.346, "b": 5.566, "c": 13.336}, "sites": [["Rb", "2a", 0, 0, 0], ["Li", "4i", 0, 0, 0.3092], ["Br", "2c", 0.5, 0.5, 0], ["Br", "4j", 0.5, 0, 0.2057]], "relaxed_in": "r²SCAN+rVV10", "starting_structure": "a calculated one, made by putting other elements into a structure from the Materials Project or the Crystallography Open Database and relaxing it with the learned potential PET-OMat"}, "values": {"r²SCAN_gap_without_the_coupling_eV": 5.05, "r²SCAN_gap_with_the_coupling_eV": 4.98, "valence_top_at": "Γ", "conduction_bottom_at": "Γ", "valence_spin_splitting_meV": 0, "valence_spin_splitting_coefficient_α_eV_Å": 0, "conduction_spin_splitting_meV": 0, "conduction_spin_splitting_coefficient_α_eV_Å": 0}, "ground_state": {"method": "r²SCAN+rVV10", "program": "dft", "energy_above_hull_meV_per_atom": 6, "magnetic_order": "none"}, "notes_on_the_results": {"notes": ["Without the coupling, neither edge is a threefold level that lies clear of the other bands, so no split-off energy is given."]}, "run_times": {"this_property": ["r²SCAN single point, 2 runs (6 atoms): 6 s (64 k-points) and 8 s (240 k-points) on 4 vCPUs (Intel Xeon).", "r²SCAN single point with band energies, 2 runs (6 atoms, 64 k-points): 6 s (bands at 4 k-points) and 11 s (bands at 78 k-points) on 4 vCPUs (Intel Xeon).", "r²SCAN+SOC single point with band energies (6 atoms, 64 k-points, with a search for the band edges over many further k-points): 7 s on 16 vCPUs (Intel Xeon).", "Together these used 3.9 vCPU-minutes."]}}